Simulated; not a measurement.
{"formula": "Ti2Co2Sn", "space_group": "Cmmm", "property": "Mössbauer parameters", "of": {"nucleus": "119Sn"}, "method": {"name": "r²SCAN", "program": "dft", "known_error": "In our tests its isomer shifts missed 27 measured ones by 0.12 mm/s on average, and its splittings were typically a quarter off, and too large for tin(II)."}, "notes": ["The parameters are for atoms at rest. Velocities are for the γ ray of 23.87 keV. The splitting has the sign of eQVzz, for the excited level's tabulated quadrupole moment Q of −132 mb (Stone, IAEA, INDC(NDS)-0833, 2021).", "The hyperfine field rests on the calculated magnetic order, leaves out its orbital and dipolar parts, and isn't given as a value. At Sb in Pd₂MnSb it was 15% too large (Phys. Rev. C 13, OSTI 7362589).", "The isomer shift is against CaSnO₃ or SnO₂, from the density at the nucleus by a straight line that is fitted to the measured shifts of 27 sites. How well it ranks similar crystals hasn't been tested.", "Spin–orbit coupling is left out, which can move the gradients at and beside Sn. In our tests it moved some heavy elements' by next to nothing, and Bi's in Bi₂Se₃ by over half.", "The gradients are those of the magnetic state, whose order, uneven filling of the orbitals or slight distortion can give a site a gradient or an asymmetry that the structure's symmetry forbids.", "The remaining notes are on the crystal's structure and ground state.", "r²SCAN puts the magnetic metals Cr, Fe and Co too low in energy beside many of their compounds, so one that has been made can seem unstable, most of all where that element is among its competing phases.", "r²SCAN can give a metal moments that are too large, or that the real one lacks, and can choose the wrong order."], "values": {"sites": {"Sn": {"isomer_shift_mm_per_s": 1.81, "quadrupole_splitting_mm_per_s": 2.01, "Vzz_1e21_V_per_m2": -23.4, "asymmetry": 0.44, "Vzz_axis": "along b (towards a neighbouring Co)", "contact_hyperfine_field_T": null}}}, "structure": {"cell": {"a": 3.911, "b": 13.155, "c": 3.011}, "sites": [["Ti", "4i", 0, 0.1534, 0], ["Co", "4j", 0, 0.3091, 0.5], ["Sn", "2c", 0.5, 0, 0.5]], "relaxed_in": "r²SCAN", "starting_structure": "a calculated one from the Alexandria database"}, "ground_state": {"method": "r²SCAN", "program": "dft", "energy_above_hull_meV_per_atom": 128, "magnetic_order": "antiferromagnetic"}, "notes_on_the_results": {"notes": ["At Sn the calculation gives a contact hyperfine field of size 2.8 T.", "By Löwdin's projections, Sn's valence shell holds 1.46 s and 3.14 p electrons, of which the p orbital along the axis of Vzz holds 1.18 electrons, and the two across it 0.98 each on average. These counts move charge from anions to cations, so they compare only between sites with like neighbours, and to about 0.03 electron. In our tests an imbalance of under 0.2 electron followed the gradient poorly. In a few test crystals an s electron was worth about +3.6 mm/s of shift, and a p electron −0.4.", "The remaining notes are on the crystal's structure and ground state.", "Another structure of this formula, one from Alexandria in space group P4/mbm, lies 42 meV per atom below the crystal."]}, "run_times": {"this_property": ["r²SCAN single point with electric field gradients, 2 runs (10 atoms, spin-polarised): 26 s (1,224 k-points) and 41 s (2,640 k-points) on 16 vCPUs (AMD EPYC).", "r²SCAN single point (10 atoms, 594 k-points, spin-polarised): 32 s on 16 vCPUs (Intel Xeon).", "Together these used 26 vCPU-minutes."]}}